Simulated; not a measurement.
{"formula": "RbAgTe", "space_group": "P6_3/mmc", "property": "spin–orbit splittings at the band edges", "method": {"name": "r²SCAN with spin–orbit coupling", "program": "dft", "known_error": "In our tests on 11 semiconductors with no atom heavier than tellurium, r²SCAN's split-off energies were typically 5% under the measured ones (in Carrier and Wei, arXiv:cond-mat/0403409), while its gaps are usually too narrow, and its spin splittings have had only one test against measurement (Sakano et al., arXiv:1205.3005)."}, "notes": ["The bands, and so the gap, were made self-consistent with spin–orbit coupling, with no atom moved.", "The crystal has an inversion, which with time reversal keeps every level twofold, so no band's spins are split.", "The remaining notes are on the crystal's structure and ground state.", "r²SCAN+rVV10 puts Cu's and Ag's filled d levels too high, so such a compound's gap is typically 0.6 to 1.1 eV too narrow, and can close.", "With spin–orbit coupling a gap in r²SCAN+rVV10 is usually too narrow, so it needn't be nearer the real one than the gap without."], "values": {"r²SCAN_gap_without_the_coupling_eV": 0.97, "r²SCAN_gap_with_the_coupling_eV": 0.81, "valence_top_at": "Γ", "conduction_bottom_at": "Γ", "valence_spin_splitting_meV": 0, "valence_spin_splitting_coefficient_α_eV_Å": 0, "conduction_spin_splitting_meV": 0, "conduction_spin_splitting_coefficient_α_eV_Å": 0}, "structure": {"cell": {"a": 4.796, "c": 10.058}, "sites": [["Rb", "2a", 0, 0, 0], ["Ag", "2c", "1/3", "2/3", 0.25], ["Te", "2d", "1/3", "2/3", 0.75]], "relaxed_in": "r²SCAN+rVV10", "starting_structure": "a calculated one from the Open Quantum Materials Database"}, "ground_state": {"method": "r²SCAN+rVV10", "program": "dft", "energy_above_hull_meV_per_atom": 0, "magnetic_order": "none"}, "notes_on_the_results": {"notes": ["Without the coupling, neither edge is a threefold level that lies clear of the other bands, so no split-off energy is given."]}, "run_times": {"this_property": ["r²SCAN single point, 2 runs (6 atoms): 7 s (75 k-points) and 10 s (256 k-points) on 4 vCPUs (Intel Xeon).", "r²SCAN single point with band energies, 2 runs (6 atoms, 147 k-points): 9 s (bands at 3 k-points) and 18 s (bands at 84 k-points) on 4 vCPUs (Intel Xeon).", "r²SCAN+SOC single point with band energies (6 atoms, 108 k-points, with a search for the band edges over many further k-points): 5 s on 16 vCPUs (AMD EPYC).", "Together these used 4.3 vCPU-minutes."]}}